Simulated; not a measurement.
{"material": "amorphous MgSiO₃ on Ge₇Sn", "family": "amorphous insulators on silicon, germanium and other cubic channels", "design": {"channel": "Ge7Sn", "host": "Mg", "guest": "Si", "share": 0.5, "nitrogen": 0}, "what": "one periodic stack of amorphous MgSiO₃ and Ge₇Sn(001), with two interfaces", "formula": "Mg31Sn12Ge76O109Si31", "method": "A stack is periodic, with two abrupt interfaces on Ge₇Sn(001), and has no native oxide, interlayer, hydrogen or fixed charge. The insulator has just enough extra anions to take the electrons of the faces' cut bonds. The channel is an unstrained, ordered cell of eight atoms, and not a random alloy. The insulator was melted and quenched between the faces by the learned potential PET-MAD, with every mass set to 25 u, under restraints that keep the channel whole, its back bonds free of anions, the anions apart and the film unpolarised. Then r²SCAN relaxed it for up to about eight steps at one k-point, with the channel's inner planes held, and lined up the two sides by the potentials at their atoms. The insulator's edges are medians over 6 cells of the glass alone, which PET-MAD quenched and r²SCAN relaxed. They are from PBE0 with 1/ε∞ of exact exchange, in one snapshot of PET-MAD's zero-point and 300 K vibrations. The channel's edges are HSE06's at r²SCAN's lattice, with the valence edge raised as spin–orbit coupling raises r²SCAN's. The code is our DFT code, but for the channel's lattice and spin–orbit shift and the glass's ε∞, which are VASP's.", "check_against_measurements": {"summary": "This method failed its check, against internal photoemission from one group on 12 channels and photoemission from seven groups on silicon. Between channels, a change in the insulator's conduction edge over the channel's valence edge was 0.68 eV off (root mean square), where 0.5 was allowed and predicting no change gives 0.70. A change of insulator was 0.69 eV off for electrons, against 0.64, and 0.87 for holes, against 0.92. Without silica, both were about twice as far off as predicting no change. Against internal photoemission, the conduction edges of insulators other than silica lay 0.5 eV too low on silicon, on average, and 0.5 eV too high on germanium. Barriers for holes were 0.7 eV too high on average, and Al₂O₃'s and HfO₂'s on silicon 0.9 to 2.3 eV too high. Nine of the alloy channels weren't compared, SiGe among them. The channel's gap, which the barrier for electrons subtracts, is unchecked, as are the density, the permittivity and the bonds.", "properties": {}}, "caveats": ["The potential feels no long-range field, and it sets where the ions near the interface end up, and so the interface's dipole. Melting eight pairs again in r²SCAN moved their mean barriers by up to 0.7 eV, and the standard errors leave that out.", "A stack has a gap if r²SCAN gives it over 0.3 eV at its one k-point. The others are averaged in, and the mean is unsound if they are the majority.", "By our own rule, a cell is partly crystallised if its cations' strongest Bragg peak is over half a perfect crystal's. Glassy ones have 0.15 to 0.4 of it, and some lie between.", "The hybrid's gaps of these glasses can miss those of real films by about 2 eV either way. Silica's is 9.9 eV against a measured 8.9 (Afanas'ev and Stesmans, 2000)."], "caution": "Some of these results are doubtful; see the notes after them.", "this_stack": {"electron_barrier_ev": 3.934, "hole_barrier_ev": 3.908, "r2scan_gap_at_one_k_point_ev": 0.098}, "mean_of_all_stacks": {"electron_barrier_ev": 3.908, "hole_barrier_ev": 3.934, "percent_with_a_gap": 70.0}, "partly_crystallised": false, "strongest_bragg_peak_of_the_cations": 0.28, "mean_atom_of_the_channel_faces": {"bonds_to_insulator_anions": 1.938, "bonds_to_insulator_cations": 0.0, "bonds_along_the_face": 0.0, "share_with_under_four_bonds": 0.062}, "largest_force_left_ev_angstrom": 0.123, "quench_ps": 14.1, "structure_from_learned_potential": {"lattice_angstrom": [[11.592, 0.0, 0.0], [0.0, 11.592, 0.0], [0.0, 0.0, 32.943]], "sites_fractional": [["Ge", 0.9843, 0.9755, 0.4418], ["Ge", 0.269, 0.2546, 0.4445], ["Ge", 0.0062, 0.5168, 0.4467], ["Ge", 0.212, 0.723, 0.4442], ["Ge", 0.5298, 0.0299, 0.4492], ["Ge", 0.7236, 0.254, 0.4419], ["Ge", 0.4725, 0.4637, 0.4402], ["Ge", 0.7585, 0.784, 0.4523], ["Ge", 0.1239, 0.3752, 0.4027], ["Sn", 0.3784, 0.1131, 0.3974], ["Ge", 0.1161, 0.8644, 0.3978], ["Sn", 0.3736, 0.6296, 0.3999], ["Ge", 0.6098, 0.367, 0.3932], ["Sn", 0.8771, 0.1338, 0.3996], ["Ge", 0.6288, 0.885, 0.4022], ["Sn", 0.8557, 0.6283, 0.4026], ["Ge", 0.0075, 0.2587, 0.3538], ["Ge", 0.24, 0.9884, 0.3536], ["Ge", 0.9938, 0.7454, 0.3531], ["Ge", 0.2458, 0.4954, 0.3543], ["Ge", 0.4959, 0.245, 0.3493], ["Ge", 0.747, 0.0011, 0.3538], ["Ge", 0.5083, 0.7596, 0.3554], ["Ge", 0.74, 0.4941, 0.3535], ["Ge", 0.125, 0.125, 0.3094], ["Ge", 0.375, 0.375, 0.3094], ["Ge", 0.125, 0.625, 0.3094], ["Ge", 0.375, 0.875, 0.3094], ["Ge", 0.625, 0.125, 0.3094], ["Ge", 0.875, 0.375, 0.3094], ["Ge", 0.625, 0.625, 0.3094], ["Ge", 0.875, 0.875, 0.3094], ["Ge", 0.0041, 0.9959, 0.2668], ["Ge", 0.2459, 0.2541, 0.2668], ["Ge", 0.0041, 0.4959, 0.2668], ["Ge", 0.2459, 0.7541, 0.2668], ["Ge", 0.5041, 0.9959, 0.2668], ["Ge", 0.7459, 0.2541, 0.2668], ["Ge", 0.5041, 0.4959, 0.2668], ["Ge", 0.7459, 0.7541, 0.2668], ["Ge", 0.125, 0.375, 0.2214], ["Sn", 0.375, 0.125, 0.2214], ["Ge", 0.125, 0.875, 0.2214], ["Sn", 0.375, 0.625, 0.2214], ["Ge", 0.625, 0.375, 0.2214], ["Sn", 0.875, 0.125, 0.2214], ["Ge", 0.625, 0.875, 0.2214], ["Sn", 0.875, 0.625, 0.2214], ["Ge", 0.0041, 0.2541, 0.1759], ["Ge", 0.2459, 0.9959, 0.1759], ["Ge", 0.0041, 0.7541, 0.1759], ["Ge", 0.2459, 0.4959, 0.1759], ["Ge", 0.5041, 0.2541, 0.1759], ["Ge", 0.7459, 0.9959, 0.1759], ["Ge", 0.5041, 0.7541, 0.1759], ["Ge", 0.7459, 0.4959, 0.1759], ["Ge", 0.125, 0.125, 0.1334], ["Ge", 0.375, 0.375, 0.1334], ["Ge", 0.125, 0.625, 0.1334], ["Ge", 0.375, 0.875, 0.1334], ["Ge", 0.625, 0.125, 0.1334], ["Ge", 0.875, 0.375, 0.1334], ["Ge", 0.625, 0.625, 0.1334], ["Ge", 0.875, 0.875, 0.1334], ["Ge", 0.9929, 0.0082, 0.0928], ["Ge", 0.244, 0.2569, 0.0937], ["Ge", 0.0098, 0.4891, 0.0871], ["Ge", 0.2445, 0.753, 0.0939], ["Ge", 0.5097, 0.9934, 0.0921], ["Ge", 0.7523, 0.2512, 0.0885], ["Ge", 0.5067, 0.4969, 0.0901], ["Ge", 0.7483, 0.7471, 0.0883], ["Ge", 0.1281, 0.3501, 0.0422], ["Sn", 0.3815, 0.1338, 0.0521], ["Ge", 0.1162, 0.8779, 0.0563], ["Sn", 0.3737, 0.6302, 0.0477], ["Ge", 0.6314, 0.3772, 0.045], ["Sn", 0.8901, 0.1387, 0.0381], ["Ge", 0.6313, 0.8812, 0.0453], ["Sn", 0.8796, 0.6183, 0.0405], ["Ge", 0.0708, 0.1918, 0.9838], ["Ge", 0.2526, 0.9863, 0.0163], ["Ge", 0.9845, 0.7942, 0.0065], ["Ge", 0.2658, 0.4786, 0.0039], ["Ge", 0.5274, 0.2342, 0.0042], ["Ge", 0.7566, 0.9926, 0.9973], ["Ge", 0.4753, 0.7897, 0.0039], ["Ge", 0.7505, 0.483, 0.9935], ["O", 0.3468, 0.7013, 0.7584], ["O", 0.6433, 0.4112, 0.7318], ["O", 0.8186, 0.8602, 0.7505], ["Mg", 0.3713, 0.4332, 0.8448], ["Si", 0.6357, 0.6591, 0.8272], ["O", 0.2611, 0.7705, 0.4915], ["O", 0.1974, 0.3991, 0.8611], ["Si", 0.6184, 0.381, 0.5136], ["O", 0.7863, 0.6356, 0.6783], ["O", 0.9094, 0.5316, 0.7285], ["Mg", 0.4115, 0.1649, 0.532], ["Mg", 0.2628, 0.7264, 0.8652], ["Mg", 0.1312, 0.8903, 0.8139], ["O", 0.6432, 0.7137, 0.7327], ["Mg", 0.0258, 0.3799, 0.6249], ["Mg", 0.4516, 0.998, 0.6882], ["O", 0.135, 0.0509, 0.8245], ["O", 0.946, 0.9707, 0.6967], ["Mg", 0.8402, 0.9111, 0.9083], ["O", 0.0357, 0.0363, 0.4861], ["O", 0.0102, 0.7, 0.6878], ["Mg", 0.974, 0.0798, 0.6504], ["O", 0.8806, 0.8854, 0.9849], ["O", 0.9571, 0.1821, 0.831], ["Mg", 0.1149, 0.954, 0.7078], ["O", 0.9838, 0.5851, 0.8393], ["O", 0.1621, 0.5656, 0.9788], ["O", 0.1726, 0.8642, 0.7555], ["O", 0.9278, 0.9764, 0.6088], ["O", 0.9712, 0.012, 0.7747], ["O", 0.5172, 0.0988, 0.5775], ["O", 0.3923, 0.4462, 0.9742], ["O", 0.4849, 0.0091, 0.4994], ["O", 0.3979, 0.469, 0.7807], ["Si", 0.3541, 0.2613, 0.6916], ["Mg", 0.6579, 0.1337, 0.5331], ["Si", 0.4649, 0.2082, 0.8513], ["Si", 0.9835, 0.4238, 0.751], ["Si", 0.6863, 0.8245, 0.7597], ["O", 0.1067, 0.1965, 0.7663], ["O", 0.4346, 0.4529, 0.9014], ["Si", 0.6278, 0.0121, 0.8468], ["Si", 0.8932, 0.3708, 0.921], ["O", 0.3823, 0.1384, 0.7116], ["Mg", 0.5646, 0.4941, 0.6056], ["O", 0.1589, 0.8664, 0.6604], ["O", 0.7089, 0.0538, 0.8098], ["O", 0.5057, 0.6394, 0.8119], ["Si", 0.8881, 0.2383, 0.5775], ["Si", 0.1467, 0.3379, 0.9009], ["O", 0.5635, 0.1647, 0.762], ["O", 0.6409, 0.1345, 0.4601], ["O", 0.6768, 0.7804, 0.8058], ["O", 0.3851, 0.9272, 0.7389], ["Mg", 0.6267, 0.2055, 0.6208], ["Mg", 0.5943, 0.8839, 0.5244], ["Si", 0.9699, 0.1525, 0.8798], ["O", 0.287, 0.5966, 0.8283], ["O", 0.5875, 0.8854, 0.5889], ["O", 0.571, 0.5574, 0.677], ["O", 0.3576, 0.3768, 0.4632], ["O", 0.2443, 0.3338, 0.9368], ["Mg", 0.8584, 0.4764, 0.8338], ["Mg", 0.4124, 0.0777, 0.7688], ["O", 0.5081, 0.9568, 0.8282], ["O", 0.6108, 0.3591, 0.6469], ["O", 0.842, 0.3805, 0.9674], ["O", 0.1056, 0.6259, 0.4635], ["O", 0.7281, 0.9882, 0.5259], ["O", 0.8811, 0.2402, 0.9036], ["O", 0.232, 0.3054, 0.7097], ["O", 0.6825, 0.7472, 0.4959], ["O", 0.5448, 0.266, 0.5206], ["Si", 0.3878, 0.3461, 0.9298], ["Si", 0.5735, 0.4171, 0.6893], ["O", 0.0167, 0.7561, 0.6111], ["O", 0.3579, 0.2569, 0.6425], ["Mg", 0.5955, 0.6247, 0.5281], ["O", 0.6186, 0.7744, 0.6567], ["O", 0.4669, 0.7414, 0.5269], ["O", 0.2656, 0.7125, 0.9259], ["O", 0.1169, 0.355, 0.5182], ["Si", 0.8787, 0.9827, 0.738], ["O", 0.4033, 0.9394, 0.6317], ["O", 0.0051, 0.3265, 0.7148], ["Si", 0.3084, 0.8365, 0.764], ["O", 0.1688, 0.0698, 0.9819], ["O", 0.7485, 0.2191, 0.5788], ["Si", 0.0007, 0.6869, 0.8726], ["Mg", 0.579, 0.0769, 0.9319], ["O", 0.3335, 0.2883, 0.563], ["Mg", 0.2879, 0.8194, 0.6219], ["O", 0.0674, 0.6193, 0.9097], ["Si", 0.5191, 0.9957, 0.6111], ["O", 0.8811, 0.3936, 0.7834], ["Si", 0.3333, 0.7043, 0.5289], ["O", 0.5796, 0.1344, 0.8694], ["O", 0.7218, 0.5575, 0.8119], ["Mg", 0.8949, 0.9913, 0.5255], ["O", 0.101, 0.4612, 0.7704], ["O", 0.0776, 0.5561, 0.5571], ["O", 0.9447, 0.4821, 0.4943], ["O", 0.9575, 0.5064, 0.6493], ["O", 0.5052, 0.7416, 0.9539], ["Si", 0.1483, 0.6675, 0.9456], ["O", 0.7824, 0.0869, 0.7366], ["O", 0.2554, 0.7517, 0.5678], ["O", 0.7922, 0.79, 0.6032], ["Mg", 0.5044, 0.5709, 0.9373], ["Si", 0.6654, 0.0727, 0.7632], ["O", 0.8288, 0.4616, 0.8919], ["O", 0.2577, 0.1872, 0.4924], ["O", 0.9365, 0.375, 0.5674], ["O", 0.4523, 0.3572, 0.7061], ["Si", 0.3841, 0.6025, 0.7911], ["O", 0.6386, 0.6696, 0.8769], ["O", 0.1073, 0.2016, 0.8904], ["O", 0.3785, 0.2411, 0.8894], ["O", 0.9456, 0.2273, 0.6228], ["Mg", 0.2427, 0.1092, 0.8647], ["O", 0.5018, 0.323, 0.8282], ["Mg", 0.5772, 0.8173, 0.9018], ["O", 0.877, 0.88, 0.4637], ["Si", 0.9202, 0.5919, 0.6829], ["O", 0.3543, 0.8913, 0.9895], ["Mg", 0.3529, 0.8589, 0.9298], ["O", 0.58, 0.0577, 0.6502], ["O", 0.8826, 0.7394, 0.8929], ["O", 0.7164, 0.9747, 0.9469], ["O", 0.6109, 0.6555, 0.5892], ["O", 0.0836, 0.7771, 0.9666], ["O", 0.4822, 0.2567, 0.9528], ["O", 0.695, 0.9242, 0.8749], ["O", 0.3968, 0.468, 0.6086], ["Si", 0.3204, 0.3499, 0.6069], ["Si", 0.9175, 0.8483, 0.5935], ["Mg", 0.2832, 0.3999, 0.5202], ["O", 0.4806, 0.959, 0.908], ["Si", 0.0977, 0.7414, 0.652], ["O", 0.9517, 0.0245, 0.8932], ["Si", 0.6544, 0.6692, 0.686], ["O", 0.5553, 0.4864, 0.4851], ["Si", 0.0204, 0.4455, 0.5348], ["Mg", 0.2352, 0.5604, 0.5936], ["O", 0.3129, 0.8633, 0.814], ["Si", 0.0396, 0.1163, 0.7984], ["Mg", 0.1339, 0.5146, 0.8222], ["O", 0.1891, 0.3966, 0.6125], ["Si", 0.6561, 0.7731, 0.6083], ["O", 0.0962, 0.7747, 0.8537], ["O", 0.2079, 0.6648, 0.6398], ["Si", 0.4011, 0.9116, 0.8578], ["O", 0.3737, 0.1339, 0.824], ["O", 0.9547, 0.8391, 0.5459], ["O", 0.7337, 0.3367, 0.4876], ["O", 0.1049, 0.124, 0.6898], ["Si", 0.1128, 0.2357, 0.7185], ["O", 0.0321, 0.3938, 0.9212], ["O", 0.6141, 0.9432, 0.7491], ["O", 0.3151, 0.5647, 0.5319], ["O", 0.4228, 0.7808, 0.8744], ["Mg", 0.7618, 0.4951, 0.7582], ["Mg", 0.5151, 0.3452, 0.7684], ["O", 0.2827, 0.9536, 0.8815], ["Mg", 0.091, 0.1815, 0.513], ["O", 0.638, 0.4616, 0.5523], ["Mg", 0.0796, 0.7248, 0.552], ["Mg", 0.7688, 0.6129, 0.9075], ["O", 0.6137, 0.1156, 0.9913], ["O", 0.9466, 0.1571, 0.5435], ["O", 0.6735, 0.5562, 0.9552]]}, "structure_after_r2scan": {"lattice_angstrom": [[11.592, 0.0, 0.0], [0.0, 11.592, 0.0], [0.0, 0.0, 32.943]], "sites_fractional": [["Ge", 0.9829, 0.9785, 0.4422], ["Ge", 0.2691, 0.2579, 0.4423], ["Ge", 0.0079, 0.5146, 0.4457], ["Ge", 0.2112, 0.7314, 0.4449], ["Ge", 0.5305, 0.0326, 0.4462], ["Ge", 0.7232, 0.2602, 0.4397], ["Ge", 0.4716, 0.4666, 0.438], ["Ge", 0.7585, 0.7829, 0.4501], ["Ge", 0.1238, 0.3747, 0.401], ["Sn", 0.3768, 0.1155, 0.3957], ["Ge", 0.1152, 0.8696, 0.3977], ["Sn", 0.3729, 0.6361, 0.4006], ["Ge", 0.6089, 0.3717, 0.3915], ["Sn", 0.877, 0.1364, 0.3997], ["Ge", 0.6292, 0.8854, 0.4003], ["Sn", 0.8572, 0.626, 0.4016], ["Ge", 0.0078, 0.2578, 0.3528], ["Ge", 0.2401, 0.9883, 0.3527], ["Ge", 0.9952, 0.7468, 0.3535], ["Ge", 0.2469, 0.4978, 0.3546], ["Ge", 0.4977, 0.2458, 0.349], ["Ge", 0.7482, 0.0023, 0.3537], ["Ge", 0.5086, 0.7603, 0.3545], ["Ge", 0.7407, 0.4954, 0.3522], ["Ge", 0.125, 0.125, 0.3094], ["Ge", 0.375, 0.375, 0.3094], ["Ge", 0.125, 0.625, 0.3094], ["Ge", 0.375, 0.875, 0.3094], ["Ge", 0.625, 0.125, 0.3094], ["Ge", 0.875, 0.375, 0.3094], ["Ge", 0.625, 0.625, 0.3094], ["Ge", 0.875, 0.875, 0.3094], ["Ge", 0.0041, 0.9959, 0.2668], ["Ge", 0.2459, 0.2541, 0.2668], ["Ge", 0.0041, 0.4959, 0.2668], ["Ge", 0.2459, 0.7541, 0.2668], ["Ge", 0.5041, 0.9959, 0.2668], ["Ge", 0.7459, 0.2541, 0.2668], ["Ge", 0.5041, 0.4959, 0.2668], ["Ge", 0.7459, 0.7541, 0.2668], ["Ge", 0.125, 0.375, 0.2214], ["Sn", 0.375, 0.125, 0.2214], ["Ge", 0.125, 0.875, 0.2214], ["Sn", 0.375, 0.625, 0.2214], ["Ge", 0.625, 0.375, 0.2214], ["Sn", 0.875, 0.125, 0.2214], ["Ge", 0.625, 0.875, 0.2214], ["Sn", 0.875, 0.625, 0.2214], ["Ge", 0.0041, 0.2541, 0.1759], ["Ge", 0.2459, 0.9959, 0.1759], ["Ge", 0.0041, 0.7541, 0.1759], ["Ge", 0.2459, 0.4959, 0.1759], ["Ge", 0.5041, 0.2541, 0.1759], ["Ge", 0.7459, 0.9959, 0.1759], ["Ge", 0.5041, 0.7541, 0.1759], ["Ge", 0.7459, 0.4959, 0.1759], ["Ge", 0.125, 0.125, 0.1334], ["Ge", 0.375, 0.375, 0.1334], ["Ge", 0.125, 0.625, 0.1334], ["Ge", 0.375, 0.875, 0.1334], ["Ge", 0.625, 0.125, 0.1334], ["Ge", 0.875, 0.375, 0.1334], ["Ge", 0.625, 0.625, 0.1334], ["Ge", 0.875, 0.875, 0.1334], ["Ge", 0.9938, 0.0077, 0.0921], ["Ge", 0.2479, 0.2538, 0.0926], ["Ge", 0.0106, 0.4871, 0.087], ["Ge", 0.2475, 0.7508, 0.0942], ["Ge", 0.51, 0.9942, 0.0918], ["Ge", 0.7515, 0.2514, 0.0875], ["Ge", 0.5075, 0.4966, 0.0894], ["Ge", 0.748, 0.7457, 0.0879], ["Ge", 0.1275, 0.3485, 0.0414], ["Sn", 0.3864, 0.1334, 0.0489], ["Ge", 0.1214, 0.8782, 0.0567], ["Sn", 0.374, 0.6296, 0.0461], ["Ge", 0.6289, 0.3751, 0.0423], ["Sn", 0.8876, 0.1364, 0.0363], ["Ge", 0.6292, 0.8798, 0.0442], ["Sn", 0.88, 0.6155, 0.0388], ["Ge", 0.0665, 0.1923, 0.9834], ["Ge", 0.2522, 0.9886, 0.015], ["Ge", 0.9929, 0.7904, 0.0079], ["Ge", 0.2616, 0.4826, 0.0029], ["Ge", 0.53, 0.2311, 0.9989], ["Ge", 0.762, 0.9798, 0.9962], ["Ge", 0.4714, 0.791, 0.0017], ["Ge", 0.7468, 0.4847, 0.9907], ["O", 0.3442, 0.7022, 0.7546], ["O", 0.6388, 0.4161, 0.7275], ["O", 0.8129, 0.8658, 0.7468], ["Mg", 0.3681, 0.4352, 0.842], ["Si", 0.6335, 0.662, 0.8228], ["O", 0.2387, 0.7735, 0.4957], ["O", 0.1914, 0.3992, 0.8563], ["Si", 0.6161, 0.3834, 0.5112], ["O", 0.7753, 0.6354, 0.672], ["O", 0.902, 0.536, 0.7221], ["Mg", 0.4082, 0.1693, 0.5299], ["Mg", 0.264, 0.7208, 0.8629], ["Mg", 0.138, 0.8956, 0.8141], ["O", 0.6384, 0.7191, 0.7284], ["Mg", 0.022, 0.375, 0.6357], ["Mg", 0.4551, 0.9981, 0.6861], ["O", 0.1351, 0.0597, 0.8178], ["O", 0.9389, 0.9696, 0.6913], ["Mg", 0.8385, 0.9085, 0.902], ["O", 0.031, 0.0392, 0.4868], ["O", 0.9943, 0.7136, 0.6845], ["Mg", 0.9691, 0.0764, 0.6454], ["O", 0.888, 0.883, 0.9881], ["O", 0.9505, 0.1827, 0.828], ["Mg", 0.1087, 0.9591, 0.7073], ["O", 0.9851, 0.5834, 0.8367], ["O", 0.1565, 0.5641, 0.9763], ["O", 0.1698, 0.8662, 0.7536], ["O", 0.922, 0.9785, 0.5999], ["O", 0.9688, 0.02, 0.768], ["O", 0.515, 0.1021, 0.5744], ["O", 0.3848, 0.455, 0.9706], ["O", 0.4867, 0.0144, 0.4963], ["O", 0.3931, 0.469, 0.7753], ["Si", 0.3514, 0.2604, 0.6883], ["Mg", 0.6563, 0.1382, 0.5317], ["Si", 0.4638, 0.2154, 0.8481], ["Si", 0.9824, 0.4335, 0.7446], ["Si", 0.6803, 0.8299, 0.7556], ["O", 0.0888, 0.2137, 0.7628], ["O", 0.4292, 0.4598, 0.8983], ["Si", 0.6237, 0.0181, 0.842], ["Si", 0.8883, 0.372, 0.9174], ["O", 0.3805, 0.1377, 0.708], ["Mg", 0.5531, 0.4997, 0.6028], ["O", 0.1533, 0.8758, 0.6584], ["O", 0.7055, 0.0559, 0.8046], ["O", 0.5045, 0.6361, 0.8075], ["Si", 0.8863, 0.2495, 0.5761], ["Si", 0.1418, 0.3406, 0.8969], ["O", 0.5609, 0.1697, 0.7574], ["O", 0.6398, 0.1381, 0.453], ["O", 0.6685, 0.7861, 0.8016], ["O", 0.3827, 0.9267, 0.7354], ["Mg", 0.6265, 0.2118, 0.619], ["Mg", 0.5967, 0.8896, 0.5211], ["Si", 0.9663, 0.1539, 0.8768], ["O", 0.2857, 0.5957, 0.8242], ["O", 0.5905, 0.8922, 0.5852], ["O", 0.5591, 0.563, 0.6735], ["O", 0.3582, 0.3781, 0.4602], ["O", 0.239, 0.3382, 0.9327], ["Mg", 0.8577, 0.4773, 0.8296], ["Mg", 0.4119, 0.0764, 0.7663], ["O", 0.5043, 0.9615, 0.824], ["O", 0.6037, 0.3661, 0.643], ["O", 0.8392, 0.3846, 0.9638], ["O", 0.1105, 0.6227, 0.4572], ["O", 0.731, 0.9962, 0.5207], ["O", 0.8767, 0.2397, 0.901], ["O", 0.2295, 0.3046, 0.7063], ["O", 0.682, 0.7491, 0.4936], ["O", 0.5415, 0.2679, 0.5157], ["Si", 0.3819, 0.3535, 0.927], ["Si", 0.5662, 0.4222, 0.6859], ["O", 0.0196, 0.7627, 0.6077], ["O", 0.354, 0.2566, 0.639], ["Mg", 0.5875, 0.6284, 0.5248], ["O", 0.6128, 0.7795, 0.6526], ["O", 0.464, 0.7535, 0.5212], ["O", 0.2639, 0.712, 0.9235], ["O", 0.116, 0.3607, 0.5155], ["Si", 0.8734, 0.9867, 0.7329], ["O", 0.4049, 0.9401, 0.6288], ["O", 0.0075, 0.3402, 0.7057], ["Si", 0.3058, 0.8372, 0.761], ["O", 0.1637, 0.0694, 0.9812], ["O", 0.7465, 0.2264, 0.576], ["Si", 0.0005, 0.6868, 0.8696], ["Mg", 0.5946, 0.0621, 0.9263], ["O", 0.3246, 0.2915, 0.5602], ["Mg", 0.2888, 0.8178, 0.6233], ["O", 0.062, 0.6239, 0.9086], ["Si", 0.5188, 0.9995, 0.6082], ["O", 0.8833, 0.3979, 0.7775], ["Si", 0.3348, 0.7059, 0.5272], ["O", 0.5778, 0.1392, 0.8651], ["O", 0.7229, 0.5633, 0.8072], ["Mg", 0.8973, 0.0032, 0.5306], ["O", 0.0993, 0.4758, 0.7627], ["O", 0.0865, 0.5602, 0.5547], ["O", 0.9462, 0.4912, 0.4937], ["O", 0.9579, 0.5217, 0.6431], ["O", 0.501, 0.7441, 0.9516], ["Si", 0.1463, 0.6688, 0.944], ["O", 0.7781, 0.0919, 0.7311], ["O", 0.2648, 0.738, 0.5695], ["O", 0.7905, 0.788, 0.5992], ["Mg", 0.4957, 0.5718, 0.9373], ["Si", 0.6623, 0.0777, 0.7583], ["O", 0.8235, 0.4609, 0.8876], ["O", 0.2545, 0.1874, 0.4891], ["O", 0.933, 0.3836, 0.5657], ["O", 0.4475, 0.3583, 0.702], ["Si", 0.3818, 0.6018, 0.7867], ["O", 0.6386, 0.6744, 0.8721], ["O", 0.1032, 0.2034, 0.8867], ["O", 0.3754, 0.249, 0.8853], ["O", 0.9377, 0.2305, 0.622], ["Mg", 0.2418, 0.1166, 0.86], ["O", 0.5029, 0.33, 0.8252], ["Mg", 0.5747, 0.8164, 0.8987], ["O", 0.8808, 0.8721, 0.4578], ["Si", 0.9113, 0.6008, 0.6776], ["O", 0.3514, 0.8924, 0.987], ["Mg", 0.3485, 0.8616, 0.9271], ["O", 0.581, 0.0618, 0.6468], ["O", 0.8797, 0.7399, 0.8877], ["O", 0.7184, 0.9509, 0.9461], ["O", 0.602, 0.6614, 0.5852], ["O", 0.0883, 0.7796, 0.9664], ["O", 0.4744, 0.2658, 0.9503], ["O", 0.6902, 0.9353, 0.8723], ["O", 0.3826, 0.4718, 0.605], ["Si", 0.3105, 0.3502, 0.6047], ["Si", 0.9159, 0.8447, 0.5885], ["Mg", 0.282, 0.409, 0.518], ["O", 0.4777, 0.9591, 0.9037], ["Si", 0.0906, 0.7513, 0.6512], ["O", 0.9495, 0.0245, 0.889], ["Si", 0.6457, 0.6729, 0.6821], ["O", 0.5602, 0.4896, 0.4812], ["Si", 0.0214, 0.4504, 0.5345], ["Mg", 0.2199, 0.5612, 0.5987], ["O", 0.3134, 0.8649, 0.8107], ["Si", 0.0328, 0.1225, 0.7941], ["Mg", 0.1322, 0.5152, 0.8165], ["O", 0.1788, 0.3924, 0.6131], ["Si", 0.653, 0.7764, 0.6048], ["O", 0.0978, 0.7734, 0.851], ["O", 0.2007, 0.6706, 0.6428], ["Si", 0.4001, 0.9138, 0.8549], ["O", 0.3739, 0.1422, 0.8198], ["O", 0.9543, 0.8345, 0.5412], ["O", 0.7336, 0.3375, 0.4865], ["O", 0.0959, 0.1276, 0.6873], ["Si", 0.1076, 0.241, 0.7148], ["O", 0.0266, 0.3961, 0.9164], ["O", 0.609, 0.9488, 0.7436], ["O", 0.3296, 0.5684, 0.521], ["O", 0.4204, 0.7818, 0.8709], ["Mg", 0.7589, 0.4971, 0.7541], ["Mg", 0.512, 0.3473, 0.7652], ["O", 0.2797, 0.959, 0.8767], ["Mg", 0.0901, 0.1886, 0.5115], ["O", 0.6284, 0.4634, 0.5502], ["Mg", 0.0889, 0.7292, 0.5471], ["Mg", 0.7647, 0.6124, 0.9036], ["O", 0.6226, 0.1221, 0.9823], ["O", 0.9482, 0.1683, 0.5428], ["O", 0.6697, 0.5585, 0.9524]]}, "definitions": "The barrier for holes is the channel's valence edge less the insulator's, and that for electrons is the insulator's conduction edge less the channel's. By our own rule, the glass's valence edge passes over one filled level for every 20 anions, which in oxides usually puts it 0.2 to 0.7 eV under the highest, and with nitrogen can put it further. Its conduction edge passes over up to as many empty levels that are spread over fewer than ten atoms.", "notes_on_the_results": {"caveats": ["The channel has next to no gap in this calculation, and any that the real one has would lower the barrier for electrons."]}, "run_times": ["r²SCAN and HSE06 on the channel's crystal in our DFT code (8 atoms): 55 s on 16 vCPUs (Intel Xeon).", "melt, quench and vibrations of the glass with PET-MAD, 6 runs (120 atoms): 3,242 to 4,259 s each on 4 vCPUs (AMD EPYC).", "r²SCAN relaxation of the glass in our DFT code, 6 runs (120 atoms): 161 to 710 s each on 16 vCPUs (Intel Xeon).", "levels of the glass in our DFT code, once with HSE06 and twice with dielectric-dependent PBE0, 6 runs (120 atoms): 285 to 844 s each on 16 vCPUs (AMD EPYC, Intel Xeon).", "melt and quench of the insulator on the channel with PET-MAD, 10 runs (259 atoms): 1,016 to 1,656 s each on 16 vCPUs (AMD EPYC).", "r²SCAN relaxation of the stack in our DFT code, 10 runs (259 atoms): 258 to 448 s each on 16 vCPUs (AMD EPYC, Intel Xeon)."]}